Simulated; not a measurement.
{"material": "amorphous SiO₂/largely crystalline HfO₂ with an oxide layer of 75% Mg and 25% V", "family": "dipole layers between amorphous silica and largely crystalline hafnia", "design": {"dopant": "V", "codopant": "Mg", "share": 75}, "added_cations_1e14_per_cm2": {"Mg": 5.44, "V": 1.81}, "method": "Learned potentials made this structure. NEP89 quenched the two films, and PET-MAD relaxed them, and then, with every mass set to 25 u, melted the middle of the stack at 5000 K, held it at 3200 K for 4.5 ps, cooled it to 1400 K in 9 ps and then to 100 K, and relaxed it. r²SCAN at 500 eV (PAW, Γ point, dipole correction) then relaxed it for up to 12 steps, towards 0.12 eV/Å. Atoms tagged 0 stayed where the potentials put them, and those tagged 2 moved as one body. The undoped stacks' and crystalline oxides' values were calculated beforehand in the DFT code, with the same PAW files. A threshold shift is the vacuum step of a blank, which is the same stack with a layer of HfO₂, less this stack's.", "check_against_measurements": "This method missed its check: for six elements, differences between mean shifts were 0.32 V off, where 0.25 was allowed and predicting no change gives 0.44. That supports a large change's direction, and not its size. The other quantities are unchecked. No measured shift was compared for V.", "limits": "There is no silicon channel, gate metal or fixed charge, and the layer was put at the interface by hand. The potentials have no explicit long-range electrostatics. PET-MAD's energies favour large dipoles more than r²SCAN's do, so it probably exaggerates differences between layers. The slab's free faces can set its gap. The melt's height is fixed by an assumed volume for each oxide, which the added thickness mostly repeats.", "note": "This is one small glass. Its step scatters from glass to glass by 0.6 to 1.2 V, depending on the layer, so only the mean of many is a prediction. A state's shares are as the DFT code divides it among the atoms, and another division would give other shares.", "zero_of_the_shifts": "The blank only adds HfO₂ to HfO₂, which should shift nothing, yet its vacuum step lies 0.26 ± 0.05 V from that of the stack with no layer, for an unknown cause. So the zero of these shifts is unsure by about that much, and those from the blank were mostly more negative than the measured ones.", "threshold_shift_of_all_cells_V": {"mean": -0.298, "standard_error": 0.081, "cells": 127, "mean_from_the_stack_with_no_layer": -0.029}, "r2SCAN": {"vacuum_step_hafnia_less_silica_eV": -0.314, "slab_gap_eV": 2.709, "highest_filled_state_shares": {"O": 0.95, "Si": 0.0, "Hf": 0.05, "V": 0.0, "Mg": 0.0}, "lowest_empty_state_shares": {"O": 0.24, "Si": 0.0, "Hf": 0.01, "V": 0.73, "Mg": 0.02}, "threshold_shift_V": -0.74, "largest_force_left_eV_per_angstrom": 0.109, "dopants": {"Mg": {"effective_coordination_number": 4.29, "oxygen_bond_angstrom": 2.04, "share_of_its_oxygens_on_Si": 0.48, "share_of_its_oxygens_on_Hf": 0.52}, "V": {"effective_coordination_number": 4.02, "oxygen_bond_angstrom": 1.743, "share_of_its_oxygens_on_Si": 0.0, "share_of_its_oxygens_on_Hf": 0.67}}, "Si_O_Si_bridges": 44, "oxygens_on_one_Si": 8, "O_O_bonds": 0}, "structure_from_the_learned_potentials": {"cell_angstrom": [10.5, 10.5, 29.0], "elements": "O Si O O O Si Si Si Si O O Si O O Si O O Si O O O Si O O O O O Si Si Si O O O O O Si O Si O Si O O O Si Si O O O Si Si O O Si O Si O O O O O O Si O O Si O O O O O O Si Hf O O Hf O Hf O Hf O O Hf O Hf O O O O O Hf Hf Hf O O Hf O O O Hf O Hf O Hf O O O O Hf Hf Hf Hf O Hf O O O Hf O O O O O Hf O Hf O O O O Hf O O O O Hf O O O O O Hf O O O O V Mg O O Mg O O O Mg O Mg Mg Mg O O V O", "tags": "0001011010000111101011011110001101000101110000011001111010000110010101112222112111222211111122212211222211112211122221122121221111122111212222111111111111111111111", "positions_angstrom": [[9.705, 2.914, 5.568], [5.353, 4.503, 6.979], [2.316, 9.972, 6.093], [6.331, 3.61, 10.85], [0.91, 6.389, 7.909], [9.519, 6.39, 12.169], [3.438, 9.591, 11.296], [0.956, 6.766, 6.309], [1.846, 7.08, 11.844], [6.154, 0.969, 8.174], [7.594, 1.298, 6.006], [10.492, 2.656, 8.718], [0.578, 3.699, 7.623], [7.292, 8.736, 10.419], [5.153, 2.571, 11.288], [1.418, 7.183, 10.285], [2.28, 10.022, 10.302], [9.18, 1.547, 6.345], [4.874, 9.922, 10.462], [6.654, 5.392, 6.6], [1.437, 3.239, 11.698], [2.412, 0.217, 13.906], [1.204, 1.643, 9.096], [2.089, 9.481, 14.916], [8.728, 8.57, 14.896], [5.799, 1.45, 12.242], [8.263, 6.529, 13.155], [7.882, 5.614, 7.605], [3.874, 9.891, 6.629], [2.011, 6.292, 9.094], [0.395, 7.27, 12.625], [6.497, 6.232, 10.415], [5.508, 2.968, 6.462], [2.446, 5.643, 12.261], [10.183, 0.298, 5.995], [0.75, 9.684, 6.558], [4.953, 0.424, 5.927], [7.737, 7.335, 9.889], [9.308, 1.839, 7.943], [2.596, 4.305, 11.35], [10.332, 0.087, 10.713], [3.962, 3.563, 11.773], [0.666, 5.363, 5.486], [6.073, 1.426, 6.609], [3.725, 6.947, 6.792], [9.153, 5.271, 6.76], [5.13, 4.514, 8.6], [2.39, 4.845, 9.801], [10.332, 3.415, 11.575], [10.303, 4.247, 6.302], [4.221, 5.457, 6.334], [9.926, 3.404, 10.011], [0.987, 0.086, 9.546], [8.805, 10.253, 12.802], [6.342, 4.721, 9.707], [3.804, 10.355, 8.194], [9.644, 2.146, 12.286], [2.442, 7.147, 5.856], [4.506, 8.368, 6.554], [0.769, 9.697, 8.192], [0.193, 8.203, 6.092], [7.863, 9.699, 14.097], [7.222, 0.496, 14.823], [7.91, 7.113, 8.256], [4.909, 0.551, 9.143], [3.456, 10.415, 12.656], [7.689, 4.542, 8.826], [4.526, 1.889, 9.934], [3.37, 6.848, 8.388], [3.14, 8.088, 11.884], [9.078, 6.793, 10.655], [10.103, 0.584, 12.272], [0.879, 6.745, 23.075], [0.87, 2.743, 21.507], [0.878, 5.268, 21.691], [4.377, 1.491, 23.088], [8.014, 6.299, 18.326], [3.531, 2.351, 16.388], [2.628, 5.594, 23.507], [1.074, 2.973, 19.202], [4.666, 6.064, 16.64], [2.815, 6.894, 18.528], [6.126, 4.154, 21.981], [6.128, 0.343, 23.514], [0.875, 1.488, 23.087], [7.874, 0.022, 21.693], [7.411, 9.012, 17.644], [4.698, 3.753, 17.699], [2.582, 9.134, 19.928], [6.828, 5.477, 15.866], [6.196, 5.289, 17.95], [4.384, 2.79, 19.42], [7.877, 6.744, 23.078], [4.373, 7.992, 21.5], [0.877, 0.023, 21.686], [9.635, 5.211, 17.79], [2.625, 2.785, 23.462], [7.872, 2.744, 21.502], [0.075, 1.479, 18.313], [0.248, 8.397, 15.714], [6.129, 8.034, 23.455], [7.876, 1.493, 23.086], [4.378, 0.019, 21.699], [2.627, 4.153, 21.986], [2.711, 3.947, 19.944], [5.884, 1.439, 19.452], [1.554, 1.828, 16.079], [1.126, 4.322, 17.651], [6.126, 9.406, 21.983], [9.626, 9.409, 21.972], [6.109, 10.489, 17.964], [2.68, 5.636, 16.902], [10.141, 10.386, 15.878], [4.377, 6.739, 23.082], [2.62, 8.037, 23.453], [9.619, 2.789, 23.464], [7.872, 7.994, 21.493], [0.867, 8.106, 19.33], [9.836, 6.504, 16.204], [9.628, 5.599, 23.505], [4.376, 5.268, 21.692], [7.794, 3.871, 17.69], [9.627, 8.04, 23.443], [4.263, 8.078, 19.342], [4.373, 2.74, 21.502], [2.625, 9.405, 21.978], [5.837, 3.231, 14.938], [7.761, 1.246, 17.824], [4.425, 9.213, 17.695], [6.079, 9.27, 19.846], [7.724, 8.036, 19.283], [9.628, 0.345, 23.503], [6.127, 5.593, 23.506], [9.56, 8.948, 19.802], [5.338, 5.747, 13.686], [7.736, 2.616, 19.263], [2.622, 0.342, 23.506], [5.786, 6.755, 19.246], [7.876, 5.272, 21.69], [0.879, 7.994, 21.489], [6.124, 2.785, 23.457], [9.625, 4.156, 21.986], [6.198, 4.005, 19.793], [9.635, 3.724, 19.642], [1.009, 8.824, 17.463], [9.942, 4.826, 12.212], [10.48, 1.41, 16.548], [5.458, 1.292, 14.238], [5.178, 1.176, 16.555], [0.965, 0.475, 13.149], [6.656, 10.09, 11.628], [6.632, 8.948, 13.26], [3.437, 4.234, 15.49], [0.034, 6.37, 19.053], [6.444, 7.036, 12.582], [9.443, 2.584, 15.927], [2.916, 8.736, 16.588], [8.199, 6.676, 15.138], [7.493, 2.191, 16.07], [2.878, 1.944, 18.355], [3.44, 1.309, 14.565], [5.286, 4.896, 15.114], [1.978, 7.064, 15.808]]}, "structure_after_r2SCAN": {"cell_angstrom": [10.5, 10.5, 29.0], "elements": "O Si O O O Si Si Si Si O O Si O O Si O O Si O O O Si O O O O O Si Si Si O O O O O Si O Si O Si O O O Si Si O O O Si Si O O Si O Si O O O O O O Si O O Si O O O O O O Si Hf O O Hf O Hf O Hf O O Hf O Hf O O O O O Hf Hf Hf O O Hf O O O Hf O Hf O Hf O O O O Hf Hf Hf Hf O Hf O O O Hf O O O O O Hf O Hf O O O O Hf O O O O Hf O O O O O Hf O O O O V Mg O O Mg O O O Mg O Mg Mg Mg O O V O", "tags": "0001011010000111101011011110001101000101110000011001111010000110010101112222112111222211111122212211222211112211122221122121221111122111212222111111111111111111111", "positions_angstrom": [[9.705, 2.914, 5.568], [5.353, 4.503, 6.979], [2.316, 9.972, 6.093], [6.327, 3.6, 10.82], [0.91, 6.389, 7.909], [9.543, 6.521, 12.124], [3.451, 9.644, 11.272], [0.956, 6.766, 6.309], [1.884, 7.15, 11.834], [6.154, 0.969, 8.174], [7.594, 1.298, 6.006], [10.492, 2.656, 8.718], [0.578, 3.699, 7.623], [7.212, 8.621, 10.602], [5.126, 2.597, 11.247], [1.467, 7.225, 10.27], [2.269, 10.022, 10.285], [9.18, 1.547, 6.345], [4.898, 9.938, 10.437], [6.654, 5.392, 6.6], [1.4, 3.326, 11.722], [2.43, 0.507, 13.748], [1.204, 1.643, 9.096], [2.119, 9.844, 14.817], [8.719, 8.88, 14.866], [5.801, 1.494, 12.188], [8.288, 6.793, 13.07], [7.882, 5.614, 7.605], [3.874, 9.891, 6.629], [2.011, 6.292, 9.094], [0.424, 7.382, 12.578], [6.504, 6.215, 10.371], [5.508, 2.968, 6.462], [2.458, 5.703, 12.245], [10.183, 0.298, 5.995], [0.75, 9.684, 6.558], [4.953, 0.424, 5.927], [7.728, 7.305, 9.896], [9.308, 1.839, 7.943], [2.582, 4.353, 11.355], [10.275, 0.136, 10.644], [3.947, 3.594, 11.734], [0.666, 5.363, 5.486], [6.073, 1.426, 6.609], [3.725, 6.947, 6.792], [9.153, 5.271, 6.76], [5.13, 4.514, 8.6], [2.37, 4.852, 9.796], [10.305, 3.531, 11.555], [10.303, 4.247, 6.302], [4.221, 5.457, 6.334], [9.949, 3.476, 9.975], [0.979, 0.091, 9.537], [8.769, 10.4, 12.712], [6.342, 4.718, 9.697], [3.804, 10.355, 8.194], [9.575, 2.261, 12.211], [2.442, 7.147, 5.856], [4.506, 8.368, 6.554], [0.769, 9.697, 8.192], [0.193, 8.203, 6.092], [7.846, 9.999, 14.083], [7.276, 0.852, 14.737], [7.91, 7.113, 8.256], [4.909, 0.551, 9.143], [3.479, 10.555, 12.562], [7.689, 4.542, 8.826], [4.495, 1.898, 9.902], [3.37, 6.848, 8.388], [3.173, 8.158, 11.891], [9.134, 6.84, 10.577], [10.073, 0.716, 12.18], [0.82, 7.177, 22.834], [0.811, 3.175, 21.266], [0.819, 5.7, 21.45], [4.318, 1.923, 22.846], [7.954, 6.748, 18.018], [3.52, 2.754, 16.116], [2.569, 6.027, 23.266], [1.04, 3.363, 18.953], [4.613, 6.445, 16.399], [2.784, 7.374, 18.188], [6.067, 4.586, 21.74], [6.069, 0.775, 23.272], [0.816, 1.92, 22.846], [7.815, 0.454, 21.452], [7.379, 9.447, 17.422], [4.71, 4.119, 17.412], [2.523, 9.556, 19.681], [6.764, 5.833, 15.627], [6.14, 5.711, 17.705], [4.335, 3.226, 19.168], [7.818, 7.176, 22.836], [4.314, 8.424, 21.258], [0.818, 0.455, 21.444], [9.595, 5.617, 17.616], [2.566, 3.217, 23.22], [7.813, 3.176, 21.26], [0.107, 1.875, 17.992], [0.253, 8.768, 15.496], [6.07, 8.466, 23.214], [7.817, 1.925, 22.844], [4.318, 0.451, 21.457], [2.568, 4.585, 21.744], [2.662, 4.366, 19.69], [5.82, 1.87, 19.218], [1.534, 2.325, 15.753], [1.076, 4.746, 17.441], [6.067, 9.838, 21.742], [9.567, 9.841, 21.73], [6.076, 10.911, 17.747], [2.606, 6.022, 16.647], [10.174, 10.815, 15.525], [4.318, 7.171, 22.841], [2.561, 8.469, 23.211], [9.56, 3.221, 23.222], [7.813, 8.426, 21.251], [0.789, 8.54, 19.116], [9.874, 6.819, 16.011], [9.569, 6.031, 23.264], [4.317, 5.7, 21.451], [7.75, 4.292, 17.459], [9.568, 8.472, 23.201], [4.222, 8.513, 19.119], [4.314, 3.172, 21.261], [2.566, 9.837, 21.736], [5.766, 3.576, 14.709], [7.732, 1.678, 17.629], [4.406, 9.638, 17.479], [6.031, 9.7, 19.608], [7.67, 8.452, 19.041], [9.569, 0.777, 23.262], [6.068, 6.025, 23.264], [9.499, 9.394, 19.564], [5.284, 6.084, 13.447], [7.671, 3.05, 19.042], [2.563, 0.774, 23.265], [5.737, 7.185, 18.996], [7.817, 5.704, 21.449], [0.82, 8.426, 21.247], [6.064, 3.217, 23.215], [9.566, 4.588, 21.745], [6.126, 4.448, 19.548], [9.591, 4.108, 19.393], [0.929, 9.207, 17.238], [9.905, 4.942, 12.186], [10.484, 1.838, 16.232], [5.469, 1.526, 14.186], [5.149, 1.538, 16.29], [0.987, 0.658, 12.957], [6.706, 10.221, 11.626], [6.597, 9.219, 13.319], [3.39, 4.639, 15.238], [-0.037, 6.794, 18.889], [6.49, 7.379, 12.474], [9.413, 3.008, 15.668], [2.896, 9.032, 16.45], [8.2, 6.998, 15.034], [7.485, 2.65, 15.888], [2.854, 2.376, 18.076], [3.423, 1.675, 14.302], [5.23, 5.248, 14.878], [1.941, 7.426, 15.529]]}, "run_times": ["melt and quench of 2 cells with the learned potential PET-MAD, 64 runs (163 atoms): 3,228 to 6,364 s each on 4 vCPUs (AMD EPYC, Intel Xeon).", "r²SCAN relaxation, 128 runs (163 atoms): 107 to 753 s each on 16 vCPUs (AMD EPYC, Intel Xeon).", "HSE06 single point, 4 runs (163 atoms): 547 to 902 s each on 16 vCPUs (AMD EPYC, Intel Xeon)."]}